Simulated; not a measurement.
{"formula": "SrAl2O4", "space_group": "P2_1", "property": "the gap in a hybrid that is tuned to an exact condition in this crystal", "method": {"name": "an optimally tuned hybrid, starting from the crystal as relaxed in r²SCAN", "program": "Our DFT code; Quantum ESPRESSO 7.5 and the patched development version 8.0dev_s227 for the tuning; Wannier90 4.0.3", "run_in": "an optimally tuned hybrid with spin–orbit coupling", "in_general": "It is a PBE-based variant of Wing et al.'s hybrid (arXiv:2012.03278). Exact exchange has a share 1/ε∞ at long range. At short range it is tuned until removing an electron from a valence Wannier function costs its level's depth. Elements beyond Ni bring spin–orbit coupling. On 16 simple solids' measured cells, ours missed measured gaps by 0.13 eV on average, 0.4 at worst, allowing for omitted zero-point motion. Quantum ESPRESSO gives the energies, Wannier90 the function, pydefect the images' term and our DFT code the bands. Our own scripts find the share and the function's level and spread, and take spin–orbit coupling and off-mesh edges from a simpler hybrid.", "caveats": ["With r²SCAN's permittivity in place of a hybrid's, this version's gaps lay 0.1 eV under the published method's on average in 16 solids, and 0.3 eV under at most."]}, "notes": ["The crystal as relaxed in r²SCAN was calculated, with no atom moved, in a hybrid based on PBE whose share of exact exchange changes smoothly with the distance between electrons, from one value to another, and is half-way at 1.3 Å. That distance, set by a range parameter of 0.2 per bohr, is held fixed. Quantum ESPRESSO and Wannier90 tuned the share, and our DFT code gave the bands.", "The share at short range was tuned on a Wannier function of the topmost isolated valence bands (12 per formula unit), the one whose mean level was highest in a first trial. Its centre is at O, and its spread is 0.96 Å².", "This is the gap of a rigid lattice. Zero-point motion narrows MgO's by 0.5 eV and LiF's by 1.2 (Miglio et al., arXiv:2011.12765; Engel et al., arXiv:2205.04265)."], "structure": {"cell": {"a": 5.164, "b": 8.808, "c": 8.445, "beta": 93.5}, "sites": [["Sr", "2a", 0.199, 0, 0.0303], ["Sr", "2a", 0.2516, 0.9929, 0.4898], ["Al", "2a", 0.2, 0.323, 0.32], ["Al", "2a", 0.2222, 0.3247, 0.7082], ["Al", "2a", 0.2713, 0.6547, 0.2], ["Al", "2a", 0.2883, 0.662, 0.8099], ["O", "2a", 0.0623, 0.1985, 0.8287], ["O", "2a", 0.0979, 0.8276, 0.7941], ["O", "2a", 0.1016, 0.5093, 0.7322], ["O", "2a", 0.1181, 0.275, 0.5131], ["O", "2a", 0.3439, 0.5027, 0.3282], ["O", "2a", 0.3541, 0.6064, 0.0082], ["O", "2a", 0.4083, 0.1769, 0.2687], ["O", "2a", 0.4369, 0.8218, 0.2639]], "relaxed_in": "r²SCAN", "starting_structure": "a measured one from the Crystallography Open Database"}, "values": {"band_gap_by_the_optimally_tuned_hybrid_in_eV": 7.74, "excess_of_the_least_direct_gap_over_the_band_gap_by_the_optimally_tuned_hybrid_in_eV": 0.09, "tuned_share_of_exact_exchange_at_short_range_in_%": 35.5, "spread_of_the_Wannier_function_that_it's_tuned_on_in_Å²": 0.96}, "notes_on_the_results": {"notes": ["At long range the share is 36.3%, the inverse of the electronic permittivity, which by perturbation theory in r²SCAN is 2.75, the mean of the principal values 2.74, 2.76 and 2.77.", "In exact theory, taking an electron out of the highest filled level costs just that level's depth. A solid's bands are too spread out to show whether a hybrid obeys this, so it is asked of the function. In a cell of 56 atoms, with 0.82 eV added for the hole's periodic images, taking the electron out cost 0.02 eV more than the depth at a share of 35%, and 0.15 eV less than the depth at a share of 39%. A straight line through those gives the tuned share, 35.5%. An error of a tenth in the images' term would move that by 1.9 points.", "Band gap in the tuned hybrid, with spin–orbit coupling: 7.74 eV, indirect, from the zone-boundary point k = (0.5, 0, 0) to Γ. The least direct gap is 7.83 eV, at Γ. Without the coupling the band gap is the same. The change that the coupling makes was found on a coarser k-mesh. Here k is in the reciprocal axes of the conventional cell."]}, "run_times": {"this_calculation": ["Our DFT code, r²SCAN DFPT permittivity and Born charges with their ground state (28 atoms, 24 k-points, further k-points of its own for the field's response): 24 s on 16 vCPUs (AMD EPYC).", "pydefect, image-charge correction: 1 s on 4 vCPUs (AMD EPYC).", "Our DFT code, PBE-based global hybrid single point with band energies, 2 runs (28 atoms): 86 s (16 k-points, bands at 4 k-points) and 90 s (12 k-points, bands at 6 k-points) on 16 vCPUs (AMD EPYC).", "Our DFT code, range-separated hybrid single point, 2 runs (28 atoms): 48 s (16 k-points) and 95 s (12 k-points) on 16 vCPUs (AMD EPYC).", "Our DFT code, r²SCAN+SOC single point with band energies (28 atoms, 16 k-points, with a search for the band edges over many further k-points): 51 s on 16 vCPUs (Intel Xeon).", "Our DFT code, PBE-based global hybrid+SOC single point with band energies (28 atoms, 12 k-points, bands at 1 k-point): 4.6 min on 32 vCPUs (Intel Xeon)."]}}